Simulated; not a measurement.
{"formula": "BaCu4TiO(PO4)4", "space_group": "P4/nmm", "property": "effective masses", "method": {"name": "r²SCAN without spin–orbit coupling or phonons, as the bare bands' conductivity masses, averaged over each edge's carriers at 300 K", "program": "The DFT code and BoltzTraP2 26.3.1"}, "notes": ["A carrier's mass is the harmonic mean over directions.", "The distance to the next band is the least at one k-point, among the states within 0.1 eV of the edge.", "The moments are held in their order, which a real crystal may have lost at 300 K. Another order, even of nearly the same energy, can halve or double a heavy mass.", "Values are capped at 50 mₑ. A heavier mass is only rough, and the interpolation's noise can make it far too light.", "The remaining notes are on the crystal's structure and ground state.", "r²SCAN can choose the wrong magnetic order, or give one to a crystal that really has none."], "caution": "Some of these results are doubtful; see the notes after them.", "values": {"electron_mass_mₑ": 6.4, "electron_masses_by_direction_mₑ": {"in the ab plane": 4.4, "along c": "over 50"}, "electron_density_of_states_mass_mₑ": 8.9, "effective_density_of_conduction_states_at_300_K_per_cm3": 6.7e+20, "conduction_bottom_at": "R", "distance_to_the_next_conduction_band_of_its_spin_eV": 0.0, "hole_mass_mₑ": 16, "hole_masses_by_direction_mₑ": {"in the ab plane": 15, "along c": 20}, "hole_density_of_states_mass_mₑ": 10, "effective_density_of_valence_states_at_300_K_per_cm3": 8.5e+20, "valence_top_at": "X", "distance_to_the_next_valence_band_of_its_spin_eV": 0.0}, "structure": {"origin_choice": 2, "cell": {"a": 9.649, "c": 7.121}, "sites": [["Ba", "2a", 0.75, 0.25, 0], ["Cu", "8i", 0.25, 0.0187, 0.4041], ["Ti", "2c", 0.25, 0.25, 0.9824], ["P", "8j", 0.0436, 0.0436, 0.7397], ["O", "2c", 0.25, 0.25, 0.2208], ["O", "8j", 0.1068, 0.1068, 0.5552], ["O", "8j", 0.1113, 0.1113, 0.9104], ["O", "16k", 0.0777, 0.6117, 0.7417]], "relaxed_in": "r²SCAN", "starting_structure": "a calculated one from the Open Quantum Materials Database"}, "ground_state": {"method": "r²SCAN", "program": "dft", "energy_above_hull_meV_per_atom": 0, "magnetic_order": "antiferromagnetic"}, "notes_on_the_results": {"notes": ["Electrons, whose edge lies at R: 4.41 mₑ in the ab plane and 58 along c, with a harmonic mean of 6.37. Their density-of-states mass, with all bands and valleys, is 8.92 mₑ. At the edge's own wavevector, the next band of its spin lies 0.11 eV higher. Among the states within 0.1 eV of the edge, that vertical distance falls to zero.", "The gap of these bands, 1.79 eV, is well under HSE06's, 4.14, but HSE06 can overstate the gaps of such compounds, so either may be the nearer.", "The remaining notes are on the crystal's structure and ground state.", "Without a U, the gap in r²SCAN of a compound with moments on an open d shell can be several times too narrow."], "on_the_method": {"known_error": "We have no test on magnets or on bands as narrow as its electrons' and holes', whose masses depend strongly on the functional, and whose real carriers often hop as small polarons."}}, "run_times": {"this_property": ["r²SCAN single point with band energies, 7 runs (54 atoms, 72 k-points, spin-polarised): from 1.7 min (bands at 15 k-points) to 16 min (bands at 160 k-points) on 16 vCPUs (Intel Xeon), summing to 59 min.", "BoltzTraP2, band interpolation and Boltzmann transport (54 atoms, 24 bands, 211 irreducible k-points): 5 s on 4 vCPUs (AMD EPYC).", "Together these used 16 vCPU-hours."]}}